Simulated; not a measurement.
{"formula": "ScMgGaAl", "space_group": "Pmmm", "property": "optical response and colour of a metal", "method": {"name": "r²SCAN", "program": "dft", "known_error": "In our tests on 21 metals, its reflectance near 633 nm missed the measured one by 4 percentage points in the median, but by 19 to 28 in copper, TiN and AuAl₂, and in an earlier test by 38 in VN."}, "notes": ["The spectrum is that of independent particles, without local fields or spin–orbit coupling. The free electrons' damping isn't calculated, but taken as 0.1 eV. The transitions between bands are smeared by 0.1 eV, and their lifetimes, which would smooth peaks and dips, are left out.", "A reflectance is a flat surface's at normal incidence, and the colour is that of its mirror reflection in daylight. They and ε are means over polarisations. The film is free-standing and has that mean ε, and the sunlight is AM1.5G. The sphere is far smaller than the wavelength, and a value for a range is a mean over photon energy.", "The lowest plasmon is taken as the first energy at which ε₁ rises through zero with an ε₂ under 2, or under 5 if that zero is sharp. The strongest peak of energy loss can lie far higher. Over 8 eV ε₁ often grazes zero, so the plasmon can be many eV wide, and another zero could have counted. Its energy hasn't been tested against measurement."], "values": {"unscreened_plasma_energy_of_free_electrons_eV": 5.22, "polarisation_of_plasmon_and_onset": "none, as they are those of the mean ε", "lowest_plasmon_eV": 14.24, "interband_onset_eV": null, "reflectance_percent": {"450 nm": 63, "550 nm": 60, "633 nm": 59, "650 nm": 59}, "permittivity_at_633_nm": {"ε1": 2.5, "ε2": 30}, "interband_ε2": {"0.5 eV": 25, "0.75 eV": 21, "1 eV": 18, "1.25 eV": 17, "1.5 eV": 25, "2 eV": 29, "3 eV": 13, "5 eV": 12}, "colour_CIELAB": {"L*": 82, "a*": -1, "b*": -2, "C*": 2}, "sunlight_absorbed_by_an_opaque_piece_percent": 41, "daylight_through_a_10_nm_film_percent": 15, "width_of_hyperbolic_range_eV": 0.0, "absorption_of_a_small_sphere_in_water_um2_per_um3": {"400 to 700 nm": 13, "700 to 1350 nm": 5.4}, "mean_interband_ε2_from_800_to_2500_nm": 20}, "structure": {"cell": {"a": 4.117, "b": 4.198, "c": 4.213}, "sites": [["Sc", "1a", 0, 0, 0], ["Mg", "1g", 0, 0.5, 0.5], ["Ga", "1f", 0.5, 0.5, 0], ["Al", "1d", 0.5, 0, 0.5]], "relaxed_in": "r²SCAN", "starting_structure": "a calculated one from the Alexandria database"}, "ground_state": {"method": "r²SCAN", "program": "dft", "energy_above_hull_meV_per_atom": 28, "magnetic_order": "none"}, "notes_on_the_results": {"notes": ["The free electrons' plasma energy is 5.22 eV (5.3 along a, 5.2 along b and 5.2 along c). The mean ε₁ first rises through zero at 1.13 eV, but with an ε₂ of 18 that is too damped to count as a plasmon. The lowest zero that is sharp, or has little loss, is the plasmon at 14.24 eV.", "Up to 8 eV, the mean ε₂ of the transitions between bands has local peaks of 30 at 1.9 eV and 13 at 4.6 eV. It is already over 1 at 0.3 eV, the lowest energy that is looked at, so no onset is given. A clear window, in which it stays under 1 just above the plasmon, is looked for only where the plasmon lies under 5 eV.", "At 633 nm, by axis, ε is 0.29 + 25i along a, −0.79 + 31i along b and 7.9 + 34i along c. Depending on the polarisation, it reflects 57% along a, 61% along b and 59% along c, a contrast of 3 points by the unrounded values.", "The absorption of a small sphere of it in water has no strong, clear peak between 0.5 and 5 eV, but rises to 42 μm² per μm³ by 5 eV. The sphere's plasmon needs ε₁ near −3.5 and a small ε₂.", "From 3.76 eV to 4.78 eV, ε₁ is negative for one polarisation and positive for another, and that is the widest of several such stretches. But to count as hyperbolic it has to be larger in size than ε₂ in both, and no such range is 0.05 eV wide. Within that stretch it comes nearest at 4.20 eV, where ε is 2.7 + 9.3i along a, −2.1 + 12i along b and −4.5 + 14i along c."]}, "run_times": {"this_property": ["r²SCAN single point with independent-particle optics (4 atoms, 810 k-points, 405-point k-mesh for the optics, 47 bands, k·p interpolation between the k-points): 32 s on 4 vCPUs (AMD EPYC)."]}}